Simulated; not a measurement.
{"formula": "CeRuSn", "space_group": "C2/m", "property": "Bader charges", "method": {"name": "r²SCAN, with Bader's analysis of the density", "program": "our DFT code", "known_error": "In our tests on over 100 crystals, our DFT code's and VASP's mean charges of an element differed by 0.01 e in the median, and by about 0.3 e at most, in perchlorates, where our DFT code's match a calculation with all the electrons."}, "notes": ["A Bader charge is not an oxidation state: in a salt it's usually smaller, and in an alloy it also counts how the atoms share the space.", "Our own script averages the atoms' charges, and gives any maximum of the density on a bond between two like atoms of a non-metal or metalloid to those atoms.", "Electrons between the atoms, as in an electride, count as an atom's unless the density has a maximum there.", "The values leave out spin–orbit coupling.", "The remaining notes are on the crystal's structure and ground state.", "r²SCAN leaves the 4f electron of trivalent Ce at the Fermi level, which can make an insulator a metal. A partly filled 4f shell has several states in r²SCAN, and a calculation can end in one that is up to 0.1 eV per atom above the lowest."], "structure": {"cell": {"a": 11.83, "b": 4.826, "c": 5.003, "beta": 106.02}, "sites": [["Ce", "4i", 0.1347, 0, 0.3368], ["Ru", "4i", 0.1872, 0, 0.8074], ["Sn", "4i", 0.4141, 0, 0.1744]], "relaxed_in": "r²SCAN", "starting_structure": "a calculated one from the Materials Project"}, "values": {"mean_charges_e": {"Ce": 1.21, "Ru": -0.94, "Sn": -0.27}, "mean_basin_volumes_Å3": {"Ce": 21.4, "Ru": 21.7, "Sn": 25.5}}, "ground_state": {"method": "r²SCAN", "program": "our DFT code", "energy_above_hull_meV_per_atom": 0, "magnetic_order": "none"}, "run_times": {"this_property": ["Our DFT code, r²SCAN single point with Bader charges (6 atoms, 720 k-points): 84 s on 4 vCPUs (AMD EPYC)."]}}